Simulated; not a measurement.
{"series": "On amorphous SiO₂ with 4.1 F per nm², Si(CH₃)₃L hands one L to one Si atom, and leaves with one of the surface's halogen atoms", "what_changes": "the ligand L", "about": "These values are gathered from the members' own records, and the series may have further members that aren't given here. A pair of members is compared in the methods that have both. The methods disagree on it if two put it in opposite orders, each by more than any stated margin, and it's otherwise too close to tell if one is within that margin. Signs are counted likewise. A percentage is null where the mean size is within the margin. Agreement between methods doesn't show that they're right.", "quantities": [{"quantity": "the barrier from the lowest earlier minimum on the surface to the saddle, in eV", "methods_and_checks": ["A model of a step in thermal atomic layer etching. Materials and reagents are varied systematically, so this pair needn't be a known or workable etch. A star marks what is bound to the surface. Each gas is the one written molecule, though some would condense or form dimers, as those of Al and Ga do strongly. Plane-wave PAW DFT on slabs in the DFT code, with no zero-point terms. A learned potential proposed the structures, r²SCAN+rVV10 converged them, and any other method is a single point on those. This sort missed our check against the temperatures at which chlorosilanes begin to exchange Cl for F on fluoride powders, which tests only an order. Over 14 cases, the path's highest point over the free reagent in r²SCAN+rVV10 put 16 of 22 like pairs (73%) in the measured order, where the mark was 75% and chance gives 50%. No other reagent or sort of surface was tested. Si(CH₃)₄, which doesn't react, lay above SiCl₄ on 5 of the 5 fluorides that have both values, where the mark was 5 of 6. No single step's measured barrier was found. RPBE has no dispersion term, so can put a state that dispersion binds, as it does a large adsorbed molecule, far too high. The methods' agreement is therefore also counted without it. A value “on a cluster” is a hybrid's on the slab, corrected to the named method on a cluster that is cut from it, and so isn't independent of that hybrid's. A search with twice the effort and another seed led DFT to a highest saddle or a product over 0.1 eV lower in 8 of 28 repeated cases (by up to 1.19 eV), and to another sort of outcome in 3. On bare oxides alone, it found a lower one in 4 of 7. "], "members": [{"member": "CH₃", "note": "F* + Si(CH₃)₄ → CH₃* + SiF(CH₃)₃. Si goes to a terminal F of the same Si atom. It's on the prepared surface, which can rebuild to a lower form. Its own record lists a doubt.", "r²SCAN+rVV10": 2.6, "CCSD(T) on a cluster": 2.85, "HSE06-D3(BJ)": 2.69, "rev-vdW-DF2": 2.53, "RPBE": 2.57, "ωB97M-V": 2.61}, {"member": "Cl", "note": "F* + SiCl(CH₃)₃ → Cl* + SiF(CH₃)₃. Si goes to a terminal F of the same Si atom. It's on the prepared surface, which can rebuild to a lower form. Its own record lists a doubt.", "r²SCAN+rVV10": 1.76, "CCSD(T) on a cluster": 1.96, "HSE06-D3(BJ)": 1.84, "rev-vdW-DF2": 1.7, "RPBE": 2.06, "ωB97M-V": 1.76}, {"member": "NMe₂", "note": "F* + Si(CH₃)₃(NMe₂) → NMe₂* + SiF(CH₃)₃. NMe₂ is dimethylamide. Si goes to a terminal F of the same Si atom. No path was converged up to one of its minima, so a higher saddle may lie there. It's on the prepared surface, which can rebuild to a lower form. Its own record lists a doubt.", "r²SCAN+rVV10": 1.08, "CCSD(T) on a cluster": 1.2, "HSE06-D3(BJ)": 1.24, "rev-vdW-DF2": 1.09, "RPBE": 1.32, "ωB97M-V": 1.08}], "agreement": {"margin": 0.03, "all methods but CCSD(T) on a cluster and RPBE": {"on_each_member's_sign": {"agree": 3, "disagree": 0}, "on_each_pair's_order": {"agree": 3, "disagree": 0}}, "all methods": {"on_each_member's_sign": {"agree": 3, "disagree": 0}, "on_each_pair's_order": {"agree": 3, "disagree": 0}}, "HSE06-D3(BJ) against r²SCAN+rVV10": {"on_each_member's_sign": {"agree": 3, "disagree": 0}, "on_each_pair's_order": {"agree": 3, "disagree": 0}, "mean_difference": 0.11, "mean_absolute_difference_as_percent_of_the_mean_size": 6.1, "mean_absolute_difference_in_changes_between_members_as_percent_of_their_mean_size": 5.3}, "rev-vdW-DF2 against r²SCAN+rVV10": {"on_each_member's_sign": {"agree": 3, "disagree": 0}, "on_each_pair's_order": {"agree": 3, "disagree": 0}, "mean_difference": -0.04, "mean_absolute_difference_as_percent_of_the_mean_size": 2.6, "mean_absolute_difference_in_changes_between_members_as_percent_of_their_mean_size": 5.3}, "ωB97M-V against r²SCAN+rVV10": {"on_each_member's_sign": {"agree": 3, "disagree": 0}, "on_each_pair's_order": {"agree": 3, "disagree": 0}, "mean_difference": 0.00333, "mean_absolute_difference_as_percent_of_the_mean_size": 0.2, "mean_absolute_difference_in_changes_between_members_as_percent_of_their_mean_size": 0.7}, "CCSD(T) on a cluster against r²SCAN+rVV10": {"on_each_member's_sign": {"agree": 3, "disagree": 0}, "on_each_pair's_order": {"agree": 3, "disagree": 0}, "mean_difference": 0.19, "mean_absolute_difference_as_percent_of_the_mean_size": 10.5, "mean_absolute_difference_in_changes_between_members_as_percent_of_their_mean_size": 8.6}, "RPBE against r²SCAN+rVV10": {"on_each_member's_sign": {"agree": 3, "disagree": 0}, "on_each_pair's_order": {"agree": 3, "disagree": 0}, "mean_difference": 0.17, "mean_absolute_difference_as_percent_of_the_mean_size": 10.5, "mean_absolute_difference_in_changes_between_members_as_percent_of_their_mean_size": 21.7}}}, {"quantity": "the largest rise on the whole way from the reactants to the products, any desorption included, in eV", "methods_and_checks": ["A model of a step in thermal atomic layer etching. Materials and reagents are varied systematically, so this pair needn't be a known or workable etch. A star marks what is bound to the surface. Each gas is the one written molecule, though some would condense or form dimers, as those of Al and Ga do strongly. Plane-wave PAW DFT on slabs in the DFT code, with no zero-point terms. A learned potential proposed the structures, r²SCAN+rVV10 converged them, and any other method is a single point on those. This sort missed our check against the temperatures at which chlorosilanes begin to exchange Cl for F on fluoride powders, which tests only an order. Over 14 cases, the path's highest point over the free reagent in r²SCAN+rVV10 put 16 of 22 like pairs (73%) in the measured order, where the mark was 75% and chance gives 50%. No other reagent or sort of surface was tested. Si(CH₃)₄, which doesn't react, lay above SiCl₄ on 5 of the 5 fluorides that have both values, where the mark was 5 of 6. No single step's measured barrier was found. RPBE has no dispersion term, so can put a state that dispersion binds, as it does a large adsorbed molecule, far too high. The methods' agreement is therefore also counted without it. A value “on a cluster” is a hybrid's on the slab, corrected to the named method on a cluster that is cut from it, and so isn't independent of that hybrid's. A search with twice the effort and another seed led DFT to a highest saddle or a product over 0.1 eV lower in 8 of 28 repeated cases (by up to 1.19 eV), and to another sort of outcome in 3. On bare oxides alone, it found a lower one in 4 of 7. "], "members": [{"member": "CH₃", "note": "F* + Si(CH₃)₄ → CH₃* + SiF(CH₃)₃. Si goes to a terminal F of the same Si atom. It's on the prepared surface, which can rebuild to a lower form. Its own record lists a doubt.", "r²SCAN+rVV10": 2.6, "CCSD(T) on a cluster": 2.85, "HSE06-D3(BJ)": 2.69, "rev-vdW-DF2": 2.53, "RPBE": 3.04, "ωB97M-V": 2.61}, {"member": "Cl", "note": "F* + SiCl(CH₃)₃ → Cl* + SiF(CH₃)₃. Si goes to a terminal F of the same Si atom. It's on the prepared surface, which can rebuild to a lower form. Its own record lists a doubt.", "r²SCAN+rVV10": 1.76, "CCSD(T) on a cluster": 1.96, "HSE06-D3(BJ)": 1.84, "rev-vdW-DF2": 1.7, "RPBE": 2.32, "ωB97M-V": 1.76}, {"member": "NMe₂", "note": "F* + Si(CH₃)₃(NMe₂) → NMe₂* + SiF(CH₃)₃. NMe₂ is dimethylamide. Si goes to a terminal F of the same Si atom. No path was converged up to one of its minima, so a higher saddle may lie there. It's on the prepared surface, which can rebuild to a lower form. Its own record lists a doubt.", "r²SCAN+rVV10": 1.08, "CCSD(T) on a cluster": 1.2, "HSE06-D3(BJ)": 1.24, "rev-vdW-DF2": 1.09, "RPBE": 1.85, "ωB97M-V": 1.08}], "agreement": {"margin": 0.03, "all methods but CCSD(T) on a cluster and RPBE": {"on_each_member's_sign": {"agree": 3, "disagree": 0}, "on_each_pair's_order": {"agree": 3, "disagree": 0}}, "all methods": {"on_each_member's_sign": {"agree": 3, "disagree": 0}, "on_each_pair's_order": {"agree": 3, "disagree": 0}}, "HSE06-D3(BJ) against r²SCAN+rVV10": {"on_each_member's_sign": {"agree": 3, "disagree": 0}, "on_each_pair's_order": {"agree": 3, "disagree": 0}, "mean_difference": 0.11, "mean_absolute_difference_as_percent_of_the_mean_size": 6.1, "mean_absolute_difference_in_changes_between_members_as_percent_of_their_mean_size": 5.3}, "rev-vdW-DF2 against r²SCAN+rVV10": {"on_each_member's_sign": {"agree": 3, "disagree": 0}, "on_each_pair's_order": {"agree": 3, "disagree": 0}, "mean_difference": -0.04, "mean_absolute_difference_as_percent_of_the_mean_size": 2.6, "mean_absolute_difference_in_changes_between_members_as_percent_of_their_mean_size": 5.3}, "ωB97M-V against r²SCAN+rVV10": {"on_each_member's_sign": {"agree": 3, "disagree": 0}, "on_each_pair's_order": {"agree": 3, "disagree": 0}, "mean_difference": 0.00333, "mean_absolute_difference_as_percent_of_the_mean_size": 0.2, "mean_absolute_difference_in_changes_between_members_as_percent_of_their_mean_size": 0.7}, "CCSD(T) on a cluster against r²SCAN+rVV10": {"on_each_member's_sign": {"agree": 3, "disagree": 0}, "on_each_pair's_order": {"agree": 3, "disagree": 0}, "mean_difference": 0.19, "mean_absolute_difference_as_percent_of_the_mean_size": 10.5, "mean_absolute_difference_in_changes_between_members_as_percent_of_their_mean_size": 8.6}, "RPBE against r²SCAN+rVV10": {"on_each_member's_sign": {"agree": 3, "disagree": 0}, "on_each_pair's_order": {"agree": 3, "disagree": 0}, "mean_difference": 0.59, "mean_absolute_difference_as_percent_of_the_mean_size": 32.5, "mean_absolute_difference_in_changes_between_members_as_percent_of_their_mean_size": 21.7}}}, {"quantity": "the saddle's energy from the gas, in eV", "methods_and_checks": ["A model of a step in thermal atomic layer etching. Materials and reagents are varied systematically, so this pair needn't be a known or workable etch. A star marks what is bound to the surface. Each gas is the one written molecule, though some would condense or form dimers, as those of Al and Ga do strongly. Plane-wave PAW DFT on slabs in the DFT code, with no zero-point terms. A learned potential proposed the structures, r²SCAN+rVV10 converged them, and any other method is a single point on those. This sort missed our check against the temperatures at which chlorosilanes begin to exchange Cl for F on fluoride powders, which tests only an order. Over 14 cases, the path's highest point over the free reagent in r²SCAN+rVV10 put 16 of 22 like pairs (73%) in the measured order, where the mark was 75% and chance gives 50%. No other reagent or sort of surface was tested. Si(CH₃)₄, which doesn't react, lay above SiCl₄ on 5 of the 5 fluorides that have both values, where the mark was 5 of 6. No single step's measured barrier was found. RPBE has no dispersion term, so can put a state that dispersion binds, as it does a large adsorbed molecule, far too high. The methods' agreement is therefore also counted without it. A value “on a cluster” is a hybrid's on the slab, corrected to the named method on a cluster that is cut from it, and so isn't independent of that hybrid's. A search with twice the effort and another seed led DFT to a highest saddle or a product over 0.1 eV lower in 8 of 28 repeated cases (by up to 1.19 eV), and to another sort of outcome in 3. On bare oxides alone, it found a lower one in 4 of 7. "], "members": [{"member": "CH₃", "note": "F* + Si(CH₃)₄ → CH₃* + SiF(CH₃)₃. Si goes to a terminal F of the same Si atom. It's on the prepared surface, which can rebuild to a lower form. Its own record lists a doubt.", "r²SCAN+rVV10": 2.12, "CCSD(T) on a cluster": 2.34, "HSE06-D3(BJ)": 2.13, "rev-vdW-DF2": 2.12, "RPBE": 3.04, "ωB97M-V": 2.09}, {"member": "Cl", "note": "F* + SiCl(CH₃)₃ → Cl* + SiF(CH₃)₃. Si goes to a terminal F of the same Si atom. It's on the prepared surface, which can rebuild to a lower form. Its own record lists a doubt.", "r²SCAN+rVV10": 1.35, "CCSD(T) on a cluster": 1.53, "HSE06-D3(BJ)": 1.35, "rev-vdW-DF2": 1.34, "RPBE": 2.32, "ωB97M-V": 1.32}, {"member": "NMe₂", "note": "F* + Si(CH₃)₃(NMe₂) → NMe₂* + SiF(CH₃)₃. NMe₂ is dimethylamide. Si goes to a terminal F of the same Si atom. No path was converged up to one of its minima, so a higher saddle may lie there. It's on the prepared surface, which can rebuild to a lower form. Its own record lists a doubt.", "r²SCAN+rVV10": 0.53, "CCSD(T) on a cluster": 0.64, "HSE06-D3(BJ)": 0.62, "rev-vdW-DF2": 0.64, "RPBE": 1.85, "ωB97M-V": 0.5}], "agreement": {"margin": 0.03, "all methods but CCSD(T) on a cluster and RPBE": {"on_each_member's_sign": {"agree": 3, "disagree": 0}, "on_each_pair's_order": {"agree": 3, "disagree": 0}}, "all methods": {"on_each_member's_sign": {"agree": 3, "disagree": 0}, "on_each_pair's_order": {"agree": 3, "disagree": 0}}, "HSE06-D3(BJ) against r²SCAN+rVV10": {"on_each_member's_sign": {"agree": 3, "disagree": 0}, "on_each_pair's_order": {"agree": 3, "disagree": 0}, "mean_difference": 0.0333, "mean_absolute_difference_as_percent_of_the_mean_size": 2.5, "mean_absolute_difference_in_changes_between_members_as_percent_of_their_mean_size": 5.7}, "rev-vdW-DF2 against r²SCAN+rVV10": {"on_each_member's_sign": {"agree": 3, "disagree": 0}, "on_each_pair's_order": {"agree": 3, "disagree": 0}, "mean_difference": 0.0333, "mean_absolute_difference_as_percent_of_the_mean_size": 3.0, "mean_absolute_difference_in_changes_between_members_as_percent_of_their_mean_size": 7.5}, "ωB97M-V against r²SCAN+rVV10": {"on_each_member's_sign": {"agree": 3, "disagree": 0}, "on_each_pair's_order": {"agree": 3, "disagree": 0}, "mean_difference": -0.03, "mean_absolute_difference_as_percent_of_the_mean_size": 2.3, "mean_absolute_difference_in_changes_between_members_as_percent_of_their_mean_size": 0.0}, "CCSD(T) on a cluster against r²SCAN+rVV10": {"on_each_member's_sign": {"agree": 3, "disagree": 0}, "on_each_pair's_order": {"agree": 3, "disagree": 0}, "mean_difference": 0.17, "mean_absolute_difference_as_percent_of_the_mean_size": 12.7, "mean_absolute_difference_in_changes_between_members_as_percent_of_their_mean_size": 6.9}, "RPBE against r²SCAN+rVV10": {"on_each_member's_sign": {"agree": 3, "disagree": 0}, "on_each_pair's_order": {"agree": 3, "disagree": 0}, "mean_difference": 1.07, "mean_absolute_difference_as_percent_of_the_mean_size": 80.2, "mean_absolute_difference_in_changes_between_members_as_percent_of_their_mean_size": 25.2}}}, {"quantity": "the adsorption energy, in eV", "methods_and_checks": ["A model of a step in thermal atomic layer etching. Materials and reagents are varied systematically, so this pair needn't be a known or workable etch. A star marks what is bound to the surface. Each gas is the one written molecule, though some would condense or form dimers, as those of Al and Ga do strongly. Plane-wave PAW DFT on slabs in the DFT code, with no zero-point terms. A learned potential proposed the structures, r²SCAN+rVV10 converged them, and any other method is a single point on those. This sort missed our check against the temperatures at which chlorosilanes begin to exchange Cl for F on fluoride powders, which tests only an order. Over 14 cases, the path's highest point over the free reagent in r²SCAN+rVV10 put 16 of 22 like pairs (73%) in the measured order, where the mark was 75% and chance gives 50%. No other reagent or sort of surface was tested. Si(CH₃)₄, which doesn't react, lay above SiCl₄ on 5 of the 5 fluorides that have both values, where the mark was 5 of 6. No single step's measured barrier was found. RPBE has no dispersion term, so can put a state that dispersion binds, as it does a large adsorbed molecule, far too high. The methods' agreement is therefore also counted without it. A value “on a cluster” is a hybrid's on the slab, corrected to the named method on a cluster that is cut from it, and so isn't independent of that hybrid's. A search with twice the effort and another seed led DFT to a highest saddle or a product over 0.1 eV lower in 8 of 28 repeated cases (by up to 1.19 eV), and to another sort of outcome in 3. On bare oxides alone, it found a lower one in 4 of 7. "], "members": [{"member": "CH₃", "note": "F* + Si(CH₃)₄ → CH₃* + SiF(CH₃)₃. It's on the prepared surface, which can rebuild to a lower form. Its own record lists a doubt.", "r²SCAN+rVV10": -0.48, "CCSD(T) on a cluster": -0.51, "HSE06-D3(BJ)": -0.57, "rev-vdW-DF2": -0.41, "RPBE": 0.47, "ωB97M-V": -0.52}, {"member": "Cl", "note": "F* + SiCl(CH₃)₃ → Cl* + SiF(CH₃)₃. It's on the prepared surface, which can rebuild to a lower form. Its own record lists a doubt. ", "r²SCAN+rVV10": -0.41, "CCSD(T) on a cluster": -0.43, "HSE06-D3(BJ)": -0.49, "rev-vdW-DF2": -0.36, "RPBE": 0.26, "ωB97M-V": -0.44}, {"member": "NMe₂", "note": "F* + Si(CH₃)₃(NMe₂) → NMe₂* + SiF(CH₃)₃. NMe₂ is dimethylamide. It's on the prepared surface, which can rebuild to a lower form. Its own record lists a doubt.", "r²SCAN+rVV10": -0.55, "CCSD(T) on a cluster": -0.56, "HSE06-D3(BJ)": -0.62, "rev-vdW-DF2": -0.45, "RPBE": 0.53, "ωB97M-V": -0.58}], "agreement": {"margin": 0.03, "all methods but CCSD(T) on a cluster and RPBE": {"on_each_member's_sign": {"agree": 3, "disagree": 0}, "on_each_pair's_order": {"agree": 3, "disagree": 0}}, "all methods": {"on_each_member's_sign": {"agree": 0, "disagree": 3}, "on_each_pair's_order": {"agree": 0, "disagree": 3}}, "HSE06-D3(BJ) against r²SCAN+rVV10": {"on_each_member's_sign": {"agree": 3, "disagree": 0}, "on_each_pair's_order": {"agree": 3, "disagree": 0}, "mean_difference": -0.08, "mean_absolute_difference_as_percent_of_the_mean_size": 16.7, "mean_absolute_difference_in_changes_between_members_as_percent_of_their_mean_size": 14.3}, "rev-vdW-DF2 against r²SCAN+rVV10": {"on_each_member's_sign": {"agree": 3, "disagree": 0}, "on_each_pair's_order": {"agree": 3, "disagree": 0}, "mean_difference": 0.0733, "mean_absolute_difference_as_percent_of_the_mean_size": 15.3, "mean_absolute_difference_in_changes_between_members_as_percent_of_their_mean_size": 35.7}, "ωB97M-V against r²SCAN+rVV10": {"on_each_member's_sign": {"agree": 3, "disagree": 0}, "on_each_pair's_order": {"agree": 3, "disagree": 0}, "mean_difference": -0.0333, "mean_absolute_difference_as_percent_of_the_mean_size": 6.9, "mean_absolute_difference_in_changes_between_members_as_percent_of_their_mean_size": 7.1}, "CCSD(T) on a cluster against r²SCAN+rVV10": {"on_each_member's_sign": {"agree": 3, "disagree": 0}, "on_each_pair's_order": {"agree": 3, "disagree": 0}, "mean_difference": -0.02, "mean_absolute_difference_as_percent_of_the_mean_size": 4.2, "mean_absolute_difference_in_changes_between_members_as_percent_of_their_mean_size": 14.3}, "RPBE against r²SCAN+rVV10": {"on_each_member's_sign": {"agree": 0, "disagree": 3}, "on_each_pair's_order": {"agree": 0, "disagree": 3}, "mean_difference": 0.9, "mean_absolute_difference_as_percent_of_the_mean_size": 187.5, "mean_absolute_difference_in_changes_between_members_as_percent_of_their_mean_size": 292.9}}}, {"quantity": "the reaction energy, in eV", "methods_and_checks": ["A model of a step in thermal atomic layer etching. Materials and reagents are varied systematically, so this pair needn't be a known or workable etch. A star marks what is bound to the surface. Each gas is the one written molecule, though some would condense or form dimers, as those of Al and Ga do strongly. Plane-wave PAW DFT on slabs in the DFT code, with no zero-point terms. A learned potential proposed the structures, r²SCAN+rVV10 converged them, and any other method is a single point on those. This sort missed our check against the temperatures at which chlorosilanes begin to exchange Cl for F on fluoride powders, which tests only an order. Over 14 cases, the path's highest point over the free reagent in r²SCAN+rVV10 put 16 of 22 like pairs (73%) in the measured order, where the mark was 75% and chance gives 50%. No other reagent or sort of surface was tested. Si(CH₃)₄, which doesn't react, lay above SiCl₄ on 5 of the 5 fluorides that have both values, where the mark was 5 of 6. No single step's measured barrier was found. RPBE has no dispersion term, so can put a state that dispersion binds, as it does a large adsorbed molecule, far too high. The methods' agreement is therefore also counted without it. A value “on a cluster” is a hybrid's on the slab, corrected to the named method on a cluster that is cut from it, and so isn't independent of that hybrid's. A search with twice the effort and another seed led DFT to a highest saddle or a product over 0.1 eV lower in 8 of 28 repeated cases (by up to 1.19 eV), and to another sort of outcome in 3. On bare oxides alone, it found a lower one in 4 of 7. "], "members": [{"member": "CH₃", "note": "F* + Si(CH₃)₄ → CH₃* + SiF(CH₃)₃. It's on the prepared surface, which can rebuild to a lower form. Its own record lists a doubt.", "r²SCAN+rVV10": -0.22, "CCSD(T) on a cluster": -0.19, "HSE06-D3(BJ)": -0.23, "rev-vdW-DF2": -0.25, "RPBE": -0.23, "ωB97M-V": -0.25}, {"member": "Cl", "note": "F* + SiCl(CH₃)₃ → Cl* + SiF(CH₃)₃. It's on the prepared surface, which can rebuild to a lower form. Its own record lists a doubt.", "r²SCAN+rVV10": 0.18, "CCSD(T) on a cluster": 0.2, "HSE06-D3(BJ)": 0.17, "rev-vdW-DF2": 0.16, "RPBE": 0.18, "ωB97M-V": 0.16}, {"member": "NMe₂", "note": "F* + Si(CH₃)₃(NMe₂) → NMe₂* + SiF(CH₃)₃. NMe₂ is dimethylamide. It's on the prepared surface, which can rebuild to a lower form. Its own record lists a doubt.", "r²SCAN+rVV10": -0.36, "CCSD(T) on a cluster": -0.33, "HSE06-D3(BJ)": -0.38, "rev-vdW-DF2": -0.36, "RPBE": -0.3, "ωB97M-V": -0.38}], "agreement": {"margin": 0.03, "all methods but CCSD(T) on a cluster and RPBE": {"on_each_member's_sign": {"agree": 3, "disagree": 0}, "on_each_pair's_order": {"agree": 3, "disagree": 0}}, "all methods": {"on_each_member's_sign": {"agree": 3, "disagree": 0}, "on_each_pair's_order": {"agree": 3, "disagree": 0}}, "HSE06-D3(BJ) against r²SCAN+rVV10": {"on_each_member's_sign": {"agree": 3, "disagree": 0}, "on_each_pair's_order": {"agree": 3, "disagree": 0}, "mean_difference": -0.0133, "mean_absolute_difference_as_percent_of_the_mean_size": 5.3, "mean_absolute_difference_in_changes_between_members_as_percent_of_their_mean_size": 1.9}, "rev-vdW-DF2 against r²SCAN+rVV10": {"on_each_member's_sign": {"agree": 3, "disagree": 0}, "on_each_pair's_order": {"agree": 3, "disagree": 0}, "mean_difference": -0.0167, "mean_absolute_difference_as_percent_of_the_mean_size": 6.6, "mean_absolute_difference_in_changes_between_members_as_percent_of_their_mean_size": 5.6}, "ωB97M-V against r²SCAN+rVV10": {"on_each_member's_sign": {"agree": 3, "disagree": 0}, "on_each_pair's_order": {"agree": 3, "disagree": 0}, "mean_difference": -0.0233, "mean_absolute_difference_as_percent_of_the_mean_size": 9.2, "mean_absolute_difference_in_changes_between_members_as_percent_of_their_mean_size": 1.9}, "CCSD(T) on a cluster against r²SCAN+rVV10": {"on_each_member's_sign": {"agree": 3, "disagree": 0}, "on_each_pair's_order": {"agree": 3, "disagree": 0}, "mean_difference": 0.0267, "mean_absolute_difference_as_percent_of_the_mean_size": 10.5, "mean_absolute_difference_in_changes_between_members_as_percent_of_their_mean_size": 1.9}, "RPBE against r²SCAN+rVV10": {"on_each_member's_sign": {"agree": 3, "disagree": 0}, "on_each_pair's_order": {"agree": 3, "disagree": 0}, "mean_difference": 0.0167, "mean_absolute_difference_as_percent_of_the_mean_size": 9.2, "mean_absolute_difference_in_changes_between_members_as_percent_of_their_mean_size": 13.0}}}]}